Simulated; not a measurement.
{"formula": "Y6TaO12", "space_group": "R-3", "property": "magnetic ordering temperature, exchange couplings and magnons", "method": {"name": "r²SCAN linear response, with a classical Monte Carlo", "program": "The DFT code and UppASD 6.0.2", "known_error": "Our tests had too few crystals with such spins to give its error."}, "notes": ["These values belong to the calculated collinear order, which may well not be the real one, and another order would have others.", "The spins are turned slightly, with all the electrons free to relax, and the energy is mapped on E = −Σ J e·e over pairs of unit vectors, so a positive J favours parallel spins.", "The response is on a k-mesh of 60 points, with 392 empty bands and a smearing of 0.05 eV.", "The Curie–Weiss temperature is much rougher than an ordering temperature, and can have the wrong sign where couplings compete.", "With the same couplings, quantum spins S would have mean-field and Curie–Weiss temperatures (S + 1)/S times as large as these classical ones.", "An element's sites are numbered as they come in the structure.", "The values leave out spin–orbit coupling.", "The remaining notes are on the crystal's structure and ground state.", "Where the moments lie on non-metals, the gap in r²SCAN can be far narrower than a hybrid functional's.", "r²SCAN can choose the wrong magnetic order, or give one to a crystal that really has none."], "caution": "Some of these results are doubtful; see the notes after them.", "structure": {"cell": {"a": 9.79, "c": 9.299}, "sites": [["Y", "18f", 0.0513, 0.2607, 0.6499], ["Ta", "3a", 0, 0, 0], ["O", "18f", 0.04, 0.2255, 0.3996], ["O", "18f", 0.0403, 0.1919, 0.8891]], "relaxed_in": "r²SCAN", "starting_structure": "a calculated one from the Alexandria database"}, "values": {"neel_temperature_K": null}, "ground_state": {"method": "r²SCAN", "program": "dft", "energy_above_hull_meV_per_atom": 20, "magnetic_order": "antiferromagnetic"}, "notes_on_the_results": {"notes": ["None of the figures below is given as a value, since its spins lie on molecules or small clusters, whose atoms turn together, and the model takes each atom for a spin of its own.", "No d or f shell in it has a moment of over 0.25 μB, so the model takes the atoms with the largest moments for its spins. Such moments needn't act as rigid spins, so its temperatures may be far off.", "In this calculation it is an insulator. Its spins are O1 0.50 μB, with what they induce around them.", "The chief couplings in meV, each with the first atom's number of such neighbours and how their spins lie: O1–O1 +168.2 (1 at 2.62 Å, parallel), −0.6 (1 at 5.64 Å, opposed), +0.48 (2 at 6.45 Å, opposed), −0.04 (4 at 6.45 Å, parallel).", "All of one atom's couplings add up to: O1 +168 meV. In such a sum each counts as positive where it favours this order. The model fades them out between 7 and 14 Å, and each sum is of the faded ones, though the chief couplings are given whole. In the model, parallel spins lie 0.53 meV per spin below this order, with the structure held.", "Cooled in UppASD, the model ends in a spiral or canted state, 0.51 meV per spin below this order. That gain is 0.6% of the cooled state's energy. In that state the O1–O1 pairs at 5.64 Å that are opposed in this order have a mean cosine of +0.98, and the O1–O1 pairs at 6.45 Å that are opposed in this order have a mean cosine of +0.98.", "In a classical Monte Carlo (UppASD) it is disordered even at a twenty-fifth of the 654 K of mean field, so no ordering temperature or magnons are given. Its couplings of over a twentieth of the strongest join the spins only into small groups. The Curie–Weiss temperature is +654 K.", "The remaining notes are on the crystal's structure and ground state.", "In its magnetic order, a distortion strains the crystal by up to 2.1% and shifts atoms by up to 0.08 Å, which is averaged out in the structure that is given."]}, "run_times": {"this_property": ["r²SCAN single point (38 atoms, 32 k-points, spin-polarised, light settings): 26 s on 16 vCPUs (AMD EPYC).", "r²SCAN single point with exchange couplings (38 atoms, 60 k-points, spin-polarised): 6.5 min on 32 vCPUs (AMD EPYC).", "UppASD, classical Heisenberg Monte Carlo temperature scan with the model's ground state (4 spins and 188 couplings per cell, supercells of some thousands of spins): 25 s on 16 vCPUs (AMD EPYC).", "Together these used 3.7 vCPU-hours."]}}